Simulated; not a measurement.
{"formula": "Ti3Ni4Ge2Si2", "space_group": "Immm", "property": "Bader charges", "method": {"name": "r²SCAN, with Bader's analysis of the density", "program": "our DFT code", "known_error": "In our tests on over 100 crystals, our DFT code's and VASP's mean charges of an element differed by 0.01 e in the median, and by about 0.3 e at most, in perchlorates, where our DFT code's match a calculation with all the electrons."}, "notes": ["Sites are numbered by element in the order of the structure's list, and are given only where an element's atoms differ by 0.05 e or more.", "A Bader charge is not an oxidation state: in a salt it's usually smaller, and in an alloy it also counts how the atoms share the space.", "Our own script averages the atoms' charges, and gives any maximum of the density on a bond between two like atoms of a non-metal or metalloid to those atoms.", "Electrons between the atoms, as in an electride, count as an atom's unless the density has a maximum there."], "values": {"mean_charges_e": {"Ti": 1.43, "Ni": -0.59, "Ge": -0.96, "Si": 0.01}, "charges_of_unlike_sites_e": {"Ti1": 1.36, "Ti2": 1.46}, "mean_basin_volumes_Å3": {"Ti": 10.3, "Ni": 12.7, "Ge": 18.9, "Si": 12.8}}, "structure": {"cell": {"a": 3.73, "b": 6.333, "c": 12.28}, "sites": [["Ti", "2a", 0, 0, 0], ["Ti", "4j", 0.5, 0, 0.3735], ["Ni", "8l", 0, 0.3004, 0.3185], ["Ge", "4h", 0, 0.2003, 0.5], ["Si", "4i", 0, 0, 0.2137]], "relaxed_in": "r²SCAN", "starting_structure": "a calculated one from the Open Quantum Materials Database"}, "ground_state": {"method": "r²SCAN", "program": "our DFT code", "energy_above_hull_meV_per_atom": 12, "magnetic_order": "none"}, "run_times": {"this_property": ["Our DFT code, r²SCAN single point with Bader charges (11 atoms, 648 k-points): 58 s on 4 vCPUs (AMD EPYC)."]}}